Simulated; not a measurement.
{"formula": "Ba5Bi2O2", "space_group": "P4/mmm", "property": "Seebeck coefficient against doping and temperature", "of": {"carriers": "holes"}, "method": {"name": "Boltzmann equation at a constant relaxation time, on HSE06's bands with spin–orbit coupling, as our own script fitted them to its levels and r²SCAN's", "program": "The DFT code and BoltzTraP2 26.3.1", "known_error": "In our tests on five undoped semimetals at 300 K, it had the wrong sign in two, and missed the measured coefficients by 8 to 79 μV/K, while it gave another, Fe₂VAl, a false gap of about 1 eV. In later tests with the DFT code on ScAs and WSi₂, whose bands overlap by over 1 eV, it had the right signs, and missed their small coefficients by up to 7 μV/K. In our tests on 16 doped crystals with gaps under 1 eV in r²SCAN, it missed 66 measured coefficients by 20 μV/K in the median, and nine in ten by under 70. Our checks add no k-points between the lines that a note describes, so a value can occasionally be off by several times what they show, above all where many bands cross near an edge, as in a supercell."}, "notes": ["The undoped values hang on the gap, and the coefficient above all on the assumption that electrons and holes have the same relaxation time. At 300 K they hold only for a perfect crystal, since a real one's defects can outnumber so few carriers.", "Each mass is that of one parabolic band with as many holes and the same conductivity or Seebeck coefficient. Those are of the holes alone, and count the undoped crystal's own among them.", "The values without an axis are for grains of all orientations side by side.", "While one sign of carrier conducts, the coefficient depends on how the relaxation time changes with energy, and not on its length. The second set of values has scattering in proportion to the density of states, which in doped crystals missed measurements by more, nearly always falling short, and sometimes had the wrong sign.", "Doping only moves the Fermi level in the static crystal's bands, which is crude at 10²¹ per cm³. Phonon drag and polarons are left out, and whether the crystal can be so doped or so heated isn't calculated.", "The remaining notes are on the crystal's structure and ground state.", "Without spin–orbit coupling, the gap in r²SCAN+rVV10 of a compound of Pb, Bi or Po can be far wider than the real one, as it is in PbTe and Bi₂Te₃.", "With spin–orbit coupling a gap in r²SCAN+rVV10 is usually too narrow, so it needn't be nearer the real one than the gap without."], "caution": "Some of these results are doubtful; see the notes after them.", "structure": {"cell": {"a": 5.361, "c": 10.604}, "sites": [["Ba", "1a", 0, 0, 0], ["Ba", "4i", 0, 0.5, 0.28], ["Bi", "1c", 0.5, 0.5, 0], ["Bi", "1d", 0.5, 0.5, 0.5], ["O", "2g", 0, 0, 0.2409]], "relaxed_in": "r²SCAN+rVV10", "starting_structure": "a calculated one from the Alexandria database"}, "values": {"net_doping_per_cm3": [1e+18, 1e+19, 1e+20, 1e+21], "seebeck_coefficient_microvolt_per_K": {"300 K": [250, 105, 50, null], "600 K": [94, 189, 94, null], "900 K": [34, 156, 132, null]}, "seebeck_coefficient_with_scattering_by_density_of_states_microvolt_per_K": {"300 K": [190, 44, 7, null], "600 K": [107, 100, 17, null], "900 K": [47, 89, 34, null]}, "seebeck_coefficient_by_axis_microvolt_per_K": {"a": {"300 K": [252, 100, 47, null], "600 K": [216, 186, 90, null], "900 K": [157, 205, 128, null]}, "c": {"300 K": [240, 133, 58, null], "600 K": [-145, 198, 107, null], "900 K": [-135, 37, 144, null]}}, "conductivity_over_relaxation_time_1e18_per_ohm_m_s": {"300 K": [0.18, 1.5, 9.6, null], "600 K": [0.42, 1.3, 9.0, null], "900 K": [1.2, 1.6, 8.2, null]}, "conductivity_over_relaxation_time_by_axis_1e18_per_ohm_m_s": {"a": {"300 K": [0.24, 1.9, 10, null], "600 K": [0.41, 1.6, 9.9, null], "900 K": [1.0, 1.7, 9.1, null]}, "c": {"300 K": [0.07, 0.64, 7.9, null], "600 K": [0.42, 0.74, 7.2, null], "900 K": [1.5, 1.4, 6.5, null]}}, "undoped_seebeck_coefficient_microvolt_per_K": {"300 K": 23, "600 K": 13, "900 K": 14}, "undoped_seebeck_coefficient_with_scattering_by_density_of_states_microvolt_per_K": {"300 K": 126, "600 K": 68, "900 K": 38}, "undoped_seebeck_coefficient_by_axis_microvolt_per_K": {"a": {"300 K": 265, "600 K": 178, "900 K": 144}, "c": {"300 K": -342, "600 K": -214, "900 K": -150}}, "undoped_conductivity_over_relaxation_time_1e18_per_ohm_m_s": {"300 K": 0.031, "600 K": 0.39, "900 K": 1.2}, "undoped_conductivity_over_relaxation_time_by_axis_1e18_per_ohm_m_s": {"a": {"300 K": 0.028, "600 K": 0.34, "900 K": 0.99}, "c": {"300 K": 0.037, "600 K": 0.49, "900 K": 1.6}}, "undoped_carriers_of_each_sign_per_cm3": {"300 K": 9.3e+16, "600 K": 1.5e+18, "900 K": 5.7e+18}, "fermi_level_below_the_valence_band_top_eV": {"300 K": [-0.01, 0.09, 0.28, null], "600 K": [-0.05, 0.05, 0.26, null], "900 K": [-0.06, 0.01, 0.23, null]}, "conductivity_mass_in_electron_masses": {"300 K": [0.16, 0.19, 0.29, null], "600 K": [0.2, 0.22, 0.31, null], "900 K": [0.26, 0.27, 0.34, null]}, "seebeck_mass_in_electron_masses": {"300 K": [0.15, 0.18, 0.36, null], "600 K": [0.2, 0.23, 0.36, null], "900 K": [0.27, 0.28, 0.37, null]}, "highest_power_factor_over_relaxation_time_1e10_W_per_m_K2_s": {"300 K": 2.4, "600 K": 8.0, "900 K": 15}, "doping_at_that_power_factor_per_cm3": {"300 K": 8e+19, "600 K": 1e+20, "900 K": 1e+20}, "seebeck_coefficient_at_that_power_factor_microvolt_per_K": {"300 K": 55, "600 K": 94, "900 K": 118}, "with_a_coefficient_of_at_least_100_microvolt_per_K": {"highest_power_factor_over_relaxation_time_1e10_W_per_m_K2_s": {"300 K": null, "600 K": 8.0}, "doping_at_that_power_factor_per_cm3": {"300 K": null, "600 K": 8e+19}, "seebeck_coefficient_at_that_power_factor_microvolt_per_K": {"300 K": null, "600 K": 101}}, "gap_of_these_bands_eV": 0.16}, "ground_state": {"method": "r²SCAN+rVV10", "program": "dft", "energy_above_hull_meV_per_atom": 42, "magnetic_order": "none"}, "notes_on_the_results": {"notes": ["The bands are r²SCAN's, corrected by a fit to HSE06's own levels at 37 k-points. Near the edges the fit misses a point that is left out of it by about 2 meV, on average.", "The bands have a gap of 0.16 eV, against a gap of 0.02 eV in r²SCAN with spin–orbit coupling. HSE06 was made self-consistent on a thin k-mesh, which can widen a narrow gap by about 0.05 eV.", "Within 0.3 eV of their top, the valence bands have maxima at Γ (one valley) and at Γ (one valley, 0.17 eV lower).", "The sums count the calculated bands' states within 1.2 eV of the band edges, with BoltzTraP2's limit on the Fermi function's argument (fd._FD_XMAX) set to 60. For the second set, our script finds the mean squared velocity at each energy in bins of 0.005 meV, on up to eight randomly shifted k-meshes.", "BoltzTraP2 interpolated the bands from 312 k-points that symmetry leaves distinct, and misses further points near the edges by about 1 meV. The crystal's lattice planes lie up to 10.6 Å apart, so each k-point near a band edge was put on a line of 16 across the zone, at right angles to those planes. As a check, the sums were repeated with lines of half as many, and with a Fourier series that is smoother from one line to the next, and on a coarser mesh of the interpolated bands, each time with other random shifts. That changes the given tables of Seebeck coefficients and conductivities by 3% or less, with a coefficient's size taken as at least 86 μV/K and at most 500. Any that it changes by over 5%, or doesn't give, is null, as is an axis's coefficient wherever its conductivity is. So is any mass or power factor that rests on one, or itself changes by over 10%, or whose best doping isn't settled.", "The undoped crystal's own electrons and holes change the coefficient by 10 μV/K or more up to 10¹⁹ per cm³ at 600 K and up to 10¹⁹ at 900 K, and the second set's often at heavier doping and lower temperature too. Those values hang on the gap, and on giving electrons and holes the same relaxation time.", "A null Seebeck coefficient at one doping is where the Fermi level would lie over 0.5 eV beyond the gap, which wasn't calculated.", "The highest power factor is sought among the dopings of 10¹⁷ to 10²¹ per cm³ that give the coefficient the carriers' own sign, and leave the Fermi level within 0.5 eV of the gap. At 300 and 600 K its coefficient is under 100 μV/K in size, so the carriers' own conduction of heat would leave a poor thermoelectric."]}, "run_times": {"this_property": ["r²SCAN single point, 2 runs (9 atoms): 7 s (128 k-points) and 10 s (36 k-points) on 4 vCPUs.", "r²SCAN single point with band energies, 2 runs (9 atoms, 64 k-points): 7 s (bands at 3 k-points) and 16 s (bands at 63 k-points) on 4 vCPUs.", "r²SCAN+SOC single point with band energies, 7 runs (9 atoms, 64 k-points): from 7 s (bands at 6 k-points) to 43 s (bands at 119 k-points) on 16 vCPUs, summing to 2.7 min.", "Gaussian-process model of a hybrid's correction to the bands, 3 runs: 1 s each on 4 vCPUs (Intel Xeon), summing to 3 s.", "HSE06+SOC single point with band energies, 2 runs (9 atoms, 18 k-points, light settings): 90 s (bands at 13 k-points) and 3.4 min (bands at 18 k-points) on 16 vCPUs.", "BoltzTraP2, band interpolation and Boltzmann transport, 4 runs (9 atoms, 7 bands): from 13 s to 17 s (both of those: 312 irreducible k-points) on 4 vCPUs (AMD EPYC), summing to 61 s.", "BoltzTraP2, band interpolation and search for valleys (9 atoms, 7 bands, 80 irreducible k-points): 4 s on 4 vCPUs (AMD EPYC).", "Together these used 2.1 vCPU-hours."]}}